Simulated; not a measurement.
{"step": "SiH2F2* → SiH2F* + F*", "face": "HfSi(210)", "about": "Part of a network of reactions for the thermal atomic layer deposition of HfSi on itself. The slab was cut from the crystal at rev-vdW-DF2's lattice (a = 6.878, b = 3.778, c = 5.234 Å), and is 6.0 Å thick, with its lowest 42% of atoms held and Si outermost. In rev-vdW-DF2 it had the lowest surface energy of 39 endings of 9 low-index faces that aren't polar, each in its smallest cell, at chemical potentials midway between those of the film's equilibria with its two neighbouring solids. In rev-vdW-DF2's tests of this slab with Cl, CO and an adatom, a finer k-mesh than the energies' moved an energy of adsorption by up to 0.004 eV (0.2%), a wider cell (where the site was the same) by 0.009 eV (0.5%), and more held layers by 0.07 eV (4.1%), where the percentages are of those energies' mean size.", "method": "Plane-wave PAW DFT in our DFT code. rev-vdW-DF2 made the structures and vibrations, from starts that learned potentials proposed, and r²SCAN+rVV10, optB88-vdW and RPBE are single points on those structures. optB88-vdW is close kin to rev-vdW-DF2, so their agreement shows little, and RPBE has no dispersion, so it binds large fragments too weakly. A star marks what is adsorbed. Each fragment is alone in its cell on a clean face, where a film that grows is crowded and rough. Energies are electronic, with no zero-point energy unless they say so. The slab is Hf24Si24, with its lowest 20 atoms held, in a cell of 1.07 nm² by 22.5 Å, with a dipole correction. Its k-mesh is 2×2 shifted for structures and 3×3 for energies, which are extrapolated from a Gaussian smearing of 0.2 eV. Each energy had a search for lower electronic states. rev-vdW-DF2's also tested for a magnet, and the other methods have spin only where it found one. Wavenumbers are with the slab held still, so by the reduced mass the stretch of a bond to one of its atoms is too low, by up to about half where that atom is much the lighter. Reactants and products are each at their lowest found, and apart, from runs that aren't among those timed here. For a metal complex that any cycle doses, a whole silane, H2, O2, O3 and N2O, that is only among the forms in which it lands from the gas. Free molecules and solids were relaxed in rev-vdW-DF2 too, in cells and meshes of their own, and each method has one cutoff for them and the slab. Atoms count as bonded within 1.22 times the sum of their covalent radii plus 0.1 Å, and hollows of different stacking aren't told apart.", "search": "The learned potential PET-MAD began 18 scans and 40 guesses with the bonds half made, and refined the lowest, which it also tried at 24 other places. Another learned potential climbed from 32 copies of the lowest tops. DFT tried 3 of the lowest paths, and a lower one may exist. Moves between sites and conformers are taken to be faster than the step. One calculator jumped between all these structures, which is the likely cause of any warning on its trajectory's energy.", "known_errors": ["Against 15 barriers of small molecules on Ru, Rh, Ir and NiAl, derived from measurements (three are those of functionals that match molecular beams, one of them RPBE), the mean absolute error was 0.41 eV (46% of the mean size) in rev-vdW-DF2, 0.50 (55%) in r²SCAN+rVV10, 0.35 (39%) in optB88-vdW and 0.16 (18%) in RPBE. On average rev-vdW-DF2 put the 7 from the gas 0.56 eV (77%) too low, the 5 splittings on the surface 0.29 eV (31%) too low and the 3 recombinations 0.28 eV (22%) too high. In rev-vdW-DF2, 29 differences between them of over 0.2 eV (0.87 on average) were 58% off, and 86% had the right sign. So rev-vdW-DF2 missed our pass mark (0.2 eV and 25%, with differences under 50% off and 85% right in sign). RPBE met it. Trends between faces are barely tested. No measured case had a halogen, a precursor or a large ligand, or was on Mo or a silicide.", "A random 162 steps were searched again on PET-MAD alone, about three times as hard and from another seed. In rev-vdW-DF2 its top was over 0.1 eV lower (about 14% of a typical barrier) in 24, and that much higher in 11. Only 10 of the lower ones were converged saddles that lead to the products, and those were at most 0.5 eV lower.", "As a test of the program alone, VASP made r²SCAN+rVV10 single points on the same structures for 1099 steps of smaller fragments without spin. Its barriers differed from our DFT code's by a mean 0.004 eV (0.6% of their mean size), and by at most 0.03."], "outcome": "On the lowest proposed path DFT found no saddle, and its start relaxed straight to the products. The top is no stationary point: DFT relaxed it with its reacting coordinates held where PET-MAD's path was highest, and with springs on any other bond within the adsorbate that was about to part.", "top_above_the_reactants_eV": {"r²SCAN+rVV10": 0.27, "optB88-vdW": 0.16, "RPBE": 0.36}, "top_above_the_free_molecule_eV": {"r²SCAN+rVV10": -1.24, "optB88-vdW": -1.14, "RPBE": -0.33, "signs": "agree"}, "reaction_energy_eV": {"rev-vdW-DF2": -0.06, "r²SCAN+rVV10": 0.01, "optB88-vdW": -0.07, "RPBE": -0.09, "range": "0.10 eV, of values near zero (0.08 eV without RPBE)", "signs": "too near zero to tell"}, "rates": {"about": "By transition-state theory, at kT/h over the highest in free energy of the top and the two sides, with no tunnelling, diffusion or count of equivalent paths. Where two fragments meet, a constant is per site, and is to be multiplied by both coverages. The adsorbate's atoms vibrate harmonically on a rigid slab, with imaginary modes and those under 50 cm⁻¹ raised to that, which understates the entropy of what is loosely bound.", "°C": [200, 300, 400], "forward": {"rev-vdW-DF2_zero_point_change_to_the_top_eV": -0.04, "rev-vdW-DF2_prefactor_over_the_top_at_300_°C_per_s": "2.9e+12", "log10_rate_constant_per_s": {"rev-vdW-DF2": [10.4, 10.8, 11.1], "r²SCAN+rVV10": [9.9, 10.4, 10.8], "optB88-vdW": [11.1, 11.4, 11.6], "RPBE": [9.0, 9.7, 10.2], "range": [2.1, 1.7, 1.4], "range_without_RPBE": [1.2, 1.0, 0.8]}}, "backward": {"rev-vdW-DF2_zero_point_change_to_the_top_eV": 0.0, "rev-vdW-DF2_prefactor_over_the_top_at_300_°C_per_s": "1.6e+12", "log10_rate_constant_per_s": {"rev-vdW-DF2": [9.1, 9.7, 10.1], "r²SCAN+rVV10": [9.3, 9.9, 10.2], "optB88-vdW": [9.7, 10.2, 10.5], "RPBE": [7.4, 8.2, 8.8], "range": [2.3, 2.0, 1.7], "range_without_RPBE": [0.6, 0.5, 0.4]}}, "from_the_gas": {"about": "Of an ideal gas that is trapped at every collision, and then either leaves or takes this step, on 15 sites a nm².", "collisions_per_site_and_s_at_10_Pa": [9800.0, 8900.0, 8200.0], "log10_chance_per_collision": {"rev-vdW-DF2": [0.0, 0.0, 0.0], "r²SCAN+rVV10": [0.0, 0.0, 0.0], "optB88-vdW": [0.0, 0.0, 0.0], "RPBE": [-1.2, -1.6, -2.0], "range": [1.2, 1.6, 2.0], "range_without_RPBE": [0.0, 0.0, 0.0]}}}, "in_rev-vdW-DF2": {"apart": {"SiH2F2*": "Si to 2 Hf; H to 1 Hf (×2)", "F*": "F to 1 Hf", "SiH2F*": "Si to 2 Hf and 1 Si; H to 1 Hf (×2)"}, "along_the_path": {"top": {"eV_against_the_top_on_the_structures_mesh": 0.0, "parting_Si2–F5_Å": 2.09, "bonded": "F to 1 Hf (×2); Si to 2 Hf and 1 Si; H to 1 Hf"}, "after": {"eV_against_the_top_on_the_structures_mesh": -0.22, "parting_Si2–F5_Å": 3.11, "bonded": "F to 1 Hf (×2); Si to 2 Hf and 1 Si; H to 1 Hf"}}, "at_the_top": {"bonds_to_the_slab_Å": {"F1–Hf(s)": [2.24], "Si2–Si(s)": [2.28], "Si2–Hf(s)": [2.95, 3.28], "H3–Hf(s)": [2.17], "F5–Hf(s)": [2.08]}, "own_bonds_Å": {"F1–Si2": 1.82, "Si2–H3": 1.55, "Si2–H4": 1.48, "Si2–F5": 2.09}, "bader_charge_e": -1.08, "bader_charges_e": {"F1": -0.85, "Si2": 1.83, "H3": -0.67, "H4": -0.59, "F5": -0.79}, "work_function_eV": {"clean": 4.4, "with_it": 4.48}, "d_band_centre_of_the_bonded_atoms_when_clean_eV": 1.4, "largest_move_of_a_slab_atom_Å": 0.27, "wavenumbers_cm-1": "93i 122 137 145 213 259 338 403 443 493 728 905 1075 1771 2205", "structure_Å": "F1 0.00 0.00 1.78; Si2 1.78 0.34 1.69; H3 2.24 -1.10 1.32; H4 1.89 0.60 3.14; F5 3.79 0.94 1.69; Hf(s) -0.83 0.28 -0.29; Hf(s) 2.20 -1.10 -0.86; Si(s) 1.51 1.59 -0.20; Hf(s) 4.34 1.46 -0.24"}}, "notes": ["Another path has a saddle in rev-vdW-DF2, at +0.41 eV from this top."], "run_times": ["a search for a fragment's poses with the learned potential PET-MAD (53 atoms): 292 s on 16 vCPUs (AMD EPYC).", "a search for a step's saddles with the learned potential PET-MAD (53 atoms): 830 s on 16 vCPUs (Intel Xeon).", "rev-vdW-DF2 search for a saddle and its ends in our DFT code, with the learned potential PET-MAD choosing the steps, 2 runs (53 atoms): 275 to 574 s each on 16 vCPUs (AMD EPYC, Intel Xeon).", "rev-vdW-DF2 relaxation of a slab in our DFT code (48 atoms): 69 s on 16 vCPUs (Intel Xeon).", "rev-vdW-DF2 single point on a slab in our DFT code, with a search for lower electronic states, 3 runs (48 to 53 atoms): 25 to 248 s each on 16 vCPUs (AMD EPYC, Intel Xeon).", "r²SCAN+rVV10 single point on a slab in our DFT code, with a search for lower electronic states, 2 runs (48 to 53 atoms): 90 to 133 s each on 16 vCPUs (AMD EPYC).", "optB88-vdW single point on a slab in our DFT code, with a search for lower electronic states, 2 runs (48 to 53 atoms): 48 to 50 s each on 16 vCPUs (AMD EPYC, Intel Xeon).", "RPBE single point on a slab in our DFT code, with a search for lower electronic states, 2 runs (48 to 53 atoms): 24 to 56 s each on 16 vCPUs (AMD EPYC, Intel Xeon).", "searches for saddles and their ends with a learned potential, and not DFT (53 atoms): 15 s on one shared H100.", "rev-vdW-DF2 force constants of an adsorbate by finite differences in our DFT code (53 atoms): 282 s on 16 vCPUs (AMD EPYC)."]}